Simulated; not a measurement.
{"formula": "K4UO2(CO3)3", "space_group": "C2/c", "property": "Bader charges", "method": {"name": "r²SCAN, with Bader's analysis of the density", "program": "our DFT code", "known_error": "In our tests on over 100 crystals, our DFT code's and VASP's mean charges of an element differed by 0.01 e in the median, and by about 0.3 e at most, in perchlorates, where our DFT code's match a calculation with all the electrons."}, "notes": ["Sites are numbered by element in the order of the structure's list, and are given only where an element's atoms differ by 0.05 e or more.", "A Bader charge is not an oxidation state: in a salt it's usually smaller, and in an alloy it also counts how the atoms share the space.", "Our own script averages the atoms' charges, and gives any maximum of the density on a bond between two like atoms of a non-metal or metalloid to those atoms.", "The values leave out spin–orbit coupling.", "The remaining notes are on the crystal's structure and ground state.", "Where empty 5f levels set the gap, that in r²SCAN can be far narrower than a hybrid functional's, and we haven't tested it against measurement.", "With spin–orbit coupling a gap in r²SCAN is usually too narrow, so it needn't be nearer the real one than the gap without."], "values": {"mean_charges_e": {"K": 0.89, "U": 3.0, "C": 2.34, "O": -1.23}, "charges_of_unlike_sites_e": {"O1": -1.33, "O2": -1.27, "O3": -1.27, "O4": -1.27, "O5": -0.99, "O6": -1.32}, "mean_basin_volumes_Å3": {"K": 19.5, "U": 14.2, "C": 3.4, "O": 16.4}}, "structure": {"cell": {"a": 10.241, "b": 9.197, "c": 12.228, "beta": 95.02}, "sites": [["K", "8f", 0.1042, 0.1823, 0.0437], ["K", "8f", 0.1844, 0.3476, 0.3448], ["U", "4e", 0, 0.6966, 0.25], ["C", "4e", 0, 0.0091, 0.25], ["C", "8f", 0.1249, 0.4606, 0.5845], ["O", "4e", 0, 0.1455, 0.25], ["O", "8f", 0.042, 0.0675, 0.6703], ["O", "8f", 0.0632, 0.4747, 0.1599], ["O", "8f", 0.103, 0.3204, 0.5773], ["O", "8f", 0.1642, 0.3016, 0.8192], ["O", "8f", 0.1992, 0.4742, 0.0257]], "relaxed_in": "r²SCAN", "starting_structure": "a measured one from the Crystallography Open Database"}, "ground_state": {"method": "r²SCAN", "program": "our DFT code", "energy_above_hull_meV_per_atom": 0, "magnetic_order": "none"}, "run_times": {"this_property": ["Our DFT code, r²SCAN single point with Bader charges (38 atoms, 72 k-points): 32 s on 16 vCPUs (AMD EPYC)."]}}